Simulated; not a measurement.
{"formula": "La2Pd6As", "space_group": "C2/m", "property": "plasma frequency and Fermi velocity", "method": {"name": "r²SCAN", "program": "The DFT code and BoltzTraP2 26.3.1", "known_error": "In our tests on 28 metals, its plasma frequencies missed the measured ones by 13% in the median and were mostly too high, most of all in the magnets Fe and FeSn, at 1.7 and 2.6 times the measured."}, "notes": ["BoltzTraP2 interpolated the bands from 2496 irreducible k-points. The sums over the Fermi surface are at 300 K, without spin–orbit coupling. The plasma frequency is Drude's, unscreened. All electrons are taken to have one mean free path λ, which isn't calculated. Correlations that make electrons heavier are left out."], "values": {"plasma_frequency_eV": 2.92, "rms_fermi_velocity_1e5_m_per_s": 2.91, "resistivity_times_mean_free_path_1e-16_ohm_m2": 19.2, "lowest_plasma_frequency_eV": 2.64, "highest_plasma_frequency_eV": 3.2, "resistivity_times_mean_free_path_along_best_axis_1e-16_ohm_m2": 15.2, "resistivity_times_mean_free_path_along_worst_axis_1e-16_ohm_m2": 23.2}, "structure": {"cell": {"a": 9.937, "b": 5.708, "c": 6.223, "beta": 103.54}, "sites": [["La", "4i", 0.3648, 0, 0.1744], ["Pd", "4i", 0.1203, 0, 0.6889], ["Pd", "8j", 0.1395, 0.2551, 0.3148], ["As", "2a", 0, 0, 0]], "relaxed_in": "r²SCAN", "starting_structure": "a calculated one from the Alexandria database"}, "ground_state": {"method": "r²SCAN", "program": "dft", "energy_above_hull_meV_per_atom": 55, "magnetic_order": "none"}, "notes_on_the_results": {"notes": ["The plasma frequency is 3.20 eV at 15° from the normal to the ab plane, 2.90 at 15° from a and 2.64 along b, with a root mean square of 2.92. On their own k-mesh, these sums have 0.74 states per eV and atom at the Fermi level.", "The resistivity times λ is 15.2 × 10⁻¹⁶ Ω m² at 15° from the normal to the ab plane, 21.0 at 15° from a and 23.2 along b, with a harmonic mean of 19.2.", "The remaining notes are on the crystal's structure and ground state.", "Another structure of this formula, one built by analogy with a form of La₂Pd₆P, in space group R-3m, lies 28 meV per atom below the crystal."]}, "run_times": {"this_property": ["r²SCAN single point with band energies, 9 runs (9 atoms, 288 k-points): from 18 s (bands at 129 k-points) to 27 s (bands at 889 k-points) on 16 vCPUs (AMD EPYC), summing to 3.4 min.", "BoltzTraP2, band interpolation and Boltzmann transport, 4 runs (9 atoms, 4 bands): from 2 s (129 irreducible k-points) to 22 s (2,496 irreducible k-points) on 4 vCPUs (AMD EPYC), summing to 32 s.", "Together these used 56 vCPU-minutes."]}}